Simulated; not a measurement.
{"series": "Core levels after adsorption of AlCl3 on α-quartz SiO₂(0001)", "what_changes": "how the surface is ended", "about": "These values are gathered from the members' own records, and the series may have further members that aren't given here. A pair of members is compared in the methods that have both. The methods disagree on it if two put it in opposite orders, each by more than any stated margin, and it's otherwise too close to tell if one is within that margin. Signs are counted likewise. A percentage is null where the mean size is within the margin. Agreement between methods doesn't show that they're right.", "quantities": [{"quantity": "Al 2p3/2 binding energy from the clean face's vacuum level, in eV", "methods_and_checks": ["Plane-wave PAW DFT in VASP 6.6.1, as the difference of total energies with and without a core hole, corrected on a surface for the hole's periodic images. Each functional takes the same structure, which r²SCAN+rVV10 in our DFT code relaxed, mostly from a learned potential's proposal. Each element's binding energies are tied to one measured line, so the functionals' agreement on their size shows little, and it's their changes between members that test them. The runs have a frozen core, and on our test molecules r²SCAN's 2p shifts of Al, Si, P and S were on average 6 to 7% larger than all-electron PySCF's, by up to 0.6 eV, and some metals' were off by as large a share or more. A small shift whose initial- and final-state parts nearly cancel can be off by a larger one. A member with unlike atoms of an element gives the sort that its note names. Unless the quantity names an element, that atom can be of another element from one member to the next, as the one that binds comes first. Outside metals each face has its own zero, its vacuum level, so a change of binding energy between faces includes that of their potentials, and spectra wouldn't show it as it stands. Members can differ in their site and coverage, and their own records have the known errors."], "members": [{"member": "bare α-quartz SiO₂(0001), closed by siloxane bridges", "note": "2p3/2 of Al in AlCl3, bonded to 3 Cl, and to O of the surface; its sort is unchecked against measurements", "r²SCAN": 80.83, "HSE06": 80.8, "PBEsol": 80.55}, {"member": "α-quartz SiO₂(0001) with 9.7 geminal silanols per nm²", "note": "2p3/2 of Al in AlCl3, bonded to 3 Cl, and to O of the surface; its sort is unchecked against measurements", "r²SCAN": 80.85, "HSE06": 80.81, "PBEsol": 80.57}], "agreement": {"margin": 0.1, "all methods": {"on_each_member's_sign": {"agree": 2, "disagree": 0}, "on_each_pair's_order": {"agree": 0, "disagree": 0, "too_close_to_tell": 1}}, "HSE06 against r²SCAN": {"on_each_member's_sign": {"agree": 2, "disagree": 0}, "on_each_pair's_order": {"agree": 0, "disagree": 0, "too_close_to_tell": 1}, "mean_difference": -0.035, "mean_absolute_difference_as_percent_of_the_mean_size": 0.0, "mean_absolute_difference_in_changes_between_members_as_percent_of_their_mean_size": null}, "PBEsol against r²SCAN": {"on_each_member's_sign": {"agree": 2, "disagree": 0}, "on_each_pair's_order": {"agree": 0, "disagree": 0, "too_close_to_tell": 1}, "mean_difference": -0.28, "mean_absolute_difference_as_percent_of_the_mean_size": 0.3, "mean_absolute_difference_in_changes_between_members_as_percent_of_their_mean_size": null}}}, {"quantity": "shift from free AlCl3's Al bonded to 3 Cl, in eV", "methods_and_checks": ["Plane-wave PAW DFT in VASP 6.6.1, as the difference of total energies with and without a core hole, corrected on a surface for the hole's periodic images. Each functional takes the same structure, which r²SCAN+rVV10 in our DFT code relaxed, mostly from a learned potential's proposal. Each element's binding energies are tied to one measured line, so the functionals' agreement on their size shows little, and it's their changes between members that test them. The runs have a frozen core, and on our test molecules r²SCAN's 2p shifts of Al, Si, P and S were on average 6 to 7% larger than all-electron PySCF's, by up to 0.6 eV, and some metals' were off by as large a share or more. A small shift whose initial- and final-state parts nearly cancel can be off by a larger one. A member with unlike atoms of an element gives the sort that its note names. Unless the quantity names an element, that atom can be of another element from one member to the next, as the one that binds comes first. Outside metals each face has its own zero, its vacuum level, so a change of binding energy between faces includes that of their potentials, and spectra wouldn't show it as it stands. Members can differ in their site and coverage, and their own records have the known errors."], "members": [{"member": "bare α-quartz SiO₂(0001), closed by siloxane bridges", "note": "2p3/2 of Al in AlCl3, bonded to 3 Cl, and to O of the surface; counted from free AlCl3's Al bonded to 3 Cl; its sort is unchecked against measurements", "r²SCAN": -1.81, "HSE06": -1.84, "PBEsol": -1.85}, {"member": "α-quartz SiO₂(0001) with 9.7 geminal silanols per nm²", "note": "2p3/2 of Al in AlCl3, bonded to 3 Cl, and to O of the surface; counted from free AlCl3's Al bonded to 3 Cl; its sort is unchecked against measurements", "r²SCAN": -1.79, "HSE06": -1.83, "PBEsol": -1.84}], "agreement": {"margin": 0.1, "all methods": {"on_each_member's_sign": {"agree": 2, "disagree": 0}, "on_each_pair's_order": {"agree": 0, "disagree": 0, "too_close_to_tell": 1}}, "HSE06 against r²SCAN": {"on_each_member's_sign": {"agree": 2, "disagree": 0}, "on_each_pair's_order": {"agree": 0, "disagree": 0, "too_close_to_tell": 1}, "mean_difference": -0.035, "mean_absolute_difference_as_percent_of_the_mean_size": 1.9, "mean_absolute_difference_in_changes_between_members_as_percent_of_their_mean_size": null}, "PBEsol against r²SCAN": {"on_each_member's_sign": {"agree": 2, "disagree": 0}, "on_each_pair's_order": {"agree": 0, "disagree": 0, "too_close_to_tell": 1}, "mean_difference": -0.045, "mean_absolute_difference_as_percent_of_the_mean_size": 2.5, "mean_absolute_difference_in_changes_between_members_as_percent_of_their_mean_size": null}}}, {"quantity": "Cl 2p3/2 binding energy from the clean face's vacuum level, in eV", "methods_and_checks": ["Plane-wave PAW DFT in VASP 6.6.1, as the difference of total energies with and without a core hole, corrected on a surface for the hole's periodic images. Each functional takes the same structure, which r²SCAN+rVV10 in our DFT code relaxed, mostly from a learned potential's proposal. Each element's binding energies are tied to one measured line, so the functionals' agreement on their size shows little, and it's their changes between members that test them. The runs have a frozen core, and on our test molecules r²SCAN's 2p shifts of Al, Si, P and S were on average 6 to 7% larger than all-electron PySCF's, by up to 0.6 eV, and some metals' were off by as large a share or more. A small shift whose initial- and final-state parts nearly cancel can be off by a larger one. A member with unlike atoms of an element gives the sort that its note names. Unless the quantity names an element, that atom can be of another element from one member to the next, as the one that binds comes first. Outside metals each face has its own zero, its vacuum level, so a change of binding energy between faces includes that of their potentials, and spectra wouldn't show it as it stands. Members can differ in their site and coverage, and their own records have the known errors."], "members": [{"member": "bare α-quartz SiO₂(0001), closed by siloxane bridges", "note": "2p3/2 of Cl in AlCl3, bonded to Al; its sort is unchecked against measurements", "r²SCAN": 204.5, "HSE06": 204.5, "PBEsol": 204.51}, {"member": "α-quartz SiO₂(0001) with 9.7 geminal silanols per nm²", "note": "2p3/2 of Cl in AlCl3, bonded to Al; its sort is unchecked against measurements", "r²SCAN": 204.76, "HSE06": 204.74, "PBEsol": 204.74}], "agreement": {"margin": 0.1, "all methods": {"on_each_member's_sign": {"agree": 2, "disagree": 0}, "on_each_pair's_order": {"agree": 1, "disagree": 0}}, "HSE06 against r²SCAN": {"on_each_member's_sign": {"agree": 2, "disagree": 0}, "on_each_pair's_order": {"agree": 1, "disagree": 0}, "mean_difference": -0.01, "mean_absolute_difference_as_percent_of_the_mean_size": 0.0, "mean_absolute_difference_in_changes_between_members_as_percent_of_their_mean_size": 7.7}, "PBEsol against r²SCAN": {"on_each_member's_sign": {"agree": 2, "disagree": 0}, "on_each_pair's_order": {"agree": 1, "disagree": 0}, "mean_difference": -0.005, "mean_absolute_difference_as_percent_of_the_mean_size": 0.0, "mean_absolute_difference_in_changes_between_members_as_percent_of_their_mean_size": 11.5}}}, {"quantity": "shift from free AlCl3's Cl bonded to Al, in eV", "methods_and_checks": ["Plane-wave PAW DFT in VASP 6.6.1, as the difference of total energies with and without a core hole, corrected on a surface for the hole's periodic images. Each functional takes the same structure, which r²SCAN+rVV10 in our DFT code relaxed, mostly from a learned potential's proposal. Each element's binding energies are tied to one measured line, so the functionals' agreement on their size shows little, and it's their changes between members that test them. The runs have a frozen core, and on our test molecules r²SCAN's 2p shifts of Al, Si, P and S were on average 6 to 7% larger than all-electron PySCF's, by up to 0.6 eV, and some metals' were off by as large a share or more. A small shift whose initial- and final-state parts nearly cancel can be off by a larger one. A member with unlike atoms of an element gives the sort that its note names. Unless the quantity names an element, that atom can be of another element from one member to the next, as the one that binds comes first. Outside metals each face has its own zero, its vacuum level, so a change of binding energy between faces includes that of their potentials, and spectra wouldn't show it as it stands. Members can differ in their site and coverage, and their own records have the known errors."], "members": [{"member": "bare α-quartz SiO₂(0001), closed by siloxane bridges", "note": "2p3/2 of Cl in AlCl3, bonded to Al; counted from free AlCl3's Cl bonded to Al; its sort is unchecked against measurements", "r²SCAN": -1.93, "HSE06": -1.93, "PBEsol": -1.93}, {"member": "α-quartz SiO₂(0001) with 9.7 geminal silanols per nm²", "note": "2p3/2 of Cl in AlCl3, bonded to Al; counted from free AlCl3's Cl bonded to Al; its sort is unchecked against measurements", "r²SCAN": -1.67, "HSE06": -1.69, "PBEsol": -1.7}], "agreement": {"margin": 0.1, "all methods": {"on_each_member's_sign": {"agree": 2, "disagree": 0}, "on_each_pair's_order": {"agree": 1, "disagree": 0}}, "HSE06 against r²SCAN": {"on_each_member's_sign": {"agree": 2, "disagree": 0}, "on_each_pair's_order": {"agree": 1, "disagree": 0}, "mean_difference": -0.01, "mean_absolute_difference_as_percent_of_the_mean_size": 0.6, "mean_absolute_difference_in_changes_between_members_as_percent_of_their_mean_size": 7.7}, "PBEsol against r²SCAN": {"on_each_member's_sign": {"agree": 2, "disagree": 0}, "on_each_pair's_order": {"agree": 1, "disagree": 0}, "mean_difference": -0.015, "mean_absolute_difference_as_percent_of_the_mean_size": 0.8, "mean_absolute_difference_in_changes_between_members_as_percent_of_their_mean_size": 11.5}}}, {"quantity": "shift from the substrate's own line, of a surface atom that the species has changed, in eV", "methods_and_checks": ["Plane-wave PAW DFT in VASP 6.6.1, as the difference of total energies with and without a core hole, corrected on a surface for the hole's periodic images. Each functional takes the same structure, which r²SCAN+rVV10 in our DFT code relaxed, mostly from a learned potential's proposal. Each element's binding energies are tied to one measured line, so the functionals' agreement on their size shows little, and it's their changes between members that test them. The runs have a frozen core, and on our test molecules r²SCAN's 2p shifts of Al, Si, P and S were on average 6 to 7% larger than all-electron PySCF's, by up to 0.6 eV, and some metals' were off by as large a share or more. A small shift whose initial- and final-state parts nearly cancel can be off by a larger one. A member with unlike atoms of an element gives the sort that its note names. Unless the quantity names an element, that atom can be of another element from one member to the next, as the one that binds comes first. Outside metals each face has its own zero, its vacuum level, so a change of binding energy between faces includes that of their potentials, and spectra wouldn't show it as it stands. Members can differ in their site and coverage, and their own records have the known errors."], "members": [{"member": "bare α-quartz SiO₂(0001), closed by siloxane bridges", "note": "1s of surface O bonded to 2 Si, and to Al of the species; its sort is unchecked against measurements", "r²SCAN": 1.25, "HSE06": 1.25, "PBEsol": 1.18}, {"member": "α-quartz SiO₂(0001) with 9.7 geminal silanols per nm²", "note": "1s of surface O bonded to H and Si, and to Al of the species; its sort is unchecked against measurements", "r²SCAN": 1.52, "HSE06": 1.54, "PBEsol": 1.42}], "agreement": {"margin": 0.1, "all methods": {"on_each_member's_sign": {"agree": 2, "disagree": 0}, "on_each_pair's_order": {"agree": 1, "disagree": 0}}, "HSE06 against r²SCAN": {"on_each_member's_sign": {"agree": 2, "disagree": 0}, "on_each_pair's_order": {"agree": 1, "disagree": 0}, "mean_difference": 0.01, "mean_absolute_difference_as_percent_of_the_mean_size": 0.7, "mean_absolute_difference_in_changes_between_members_as_percent_of_their_mean_size": 7.4}, "PBEsol against r²SCAN": {"on_each_member's_sign": {"agree": 2, "disagree": 0}, "on_each_pair's_order": {"agree": 1, "disagree": 0}, "mean_difference": -0.085, "mean_absolute_difference_as_percent_of_the_mean_size": 6.1, "mean_absolute_difference_in_changes_between_members_as_percent_of_their_mean_size": 11.1}}}]}